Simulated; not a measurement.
{"series": "on α-quartz SiO₂(10-10) with 7.6 vicinal silanols per nm²: MMe₃ binds at O–H and loses Me as CH₄", "what_changes": "the central atom M", "about": "These values are gathered from the members' own records, and the series may have further members that aren't given here. A pair of members is compared in the methods that have both. The methods disagree on it if two put it in opposite orders, each by more than any stated margin, and it's otherwise too close to tell if one is within that margin. Signs are counted likewise. A percentage is null where the mean size is within the margin. Agreement between methods doesn't show that they're right.", "quantities": [{"quantity": "the barrier from the lowest earlier minimum on the surface to the saddle, in eV", "methods_and_checks": ["Plane-wave PAW DFT on slabs in the DFT code, with no zero-point terms. A learned potential proposed the structures, r²SCAN+rVV10 converged them, and any other method is a single point on those. This sort of step missed our check against measurements. Against 4 measured apparent activation energies, of silanes with silica's OH and of water with Al–CH₃, with zero-point terms added, r²SCAN+rVV10 was off by 0.27 eV on average (31% of their mean size), and too low in 2. On the same structures the error was 0.26 eV (30%) in HSE06-D3(BJ), 0.28 eV (33%) in rev-vdW-DF2, 0.48 eV (56%) in RPBE. Of 5 differences over 0.3 eV between those cases, r²SCAN+rVV10 had the right sign in 3, and was off by 0.45 eV (55%) on average. One reference was measured in supercritical CO₂, and one is our slope through two measured rates. No barrier of a metal precursor, or on a nitride, was checked. As a rough test of energies, one molecule's ligand exchanges in r²SCAN+rVV10 released this share of a whole cycle's measured heat, which includes the film's condensation: 72% for Al₂O₃. RPBE has no dispersion term, so can put a state that dispersion binds, as it does a large adsorbed molecule, far too high. The methods' agreement is therefore also counted without it. A value “on a cluster” is a hybrid's on the slab, corrected to the named method on a cluster that is cut from it, and so isn't independent of that hybrid's."], "members": [{"member": "Al (monomer)", "r²SCAN+rVV10": 0.43, "CCSD(T) on a cluster": 0.66, "HSE06-D3(BJ)": 0.51, "rev-vdW-DF2": 0.34, "RPBE": 0.43, "ωB97M-V": 0.61}, {"member": "In", "r²SCAN+rVV10": 0.37, "CCSD(T) on a cluster": 0.61, "HSE06-D3(BJ)": 0.48, "rev-vdW-DF2": 0.3, "RPBE": 0.42, "ωB97M-V": 0.58}], "agreement": {"margin": 0.03, "all methods but CCSD(T) on a cluster and RPBE": {"on_each_member's_sign": {"agree": 2, "disagree": 0}, "on_each_pair's_order": {"agree": 0, "disagree": 0, "too_close_to_tell": 1}}, "all methods": {"on_each_member's_sign": {"agree": 2, "disagree": 0}, "on_each_pair's_order": {"agree": 0, "disagree": 0, "too_close_to_tell": 1}}, "HSE06-D3(BJ) against r²SCAN+rVV10": {"on_each_member's_sign": {"agree": 2, "disagree": 0}, "on_each_pair's_order": {"agree": 0, "disagree": 0, "too_close_to_tell": 1}, "mean_difference": 0.095, "mean_absolute_difference_as_percent_of_the_mean_size": 23.8, "mean_absolute_difference_in_changes_between_members_as_percent_of_their_mean_size": 50.0}, "rev-vdW-DF2 against r²SCAN+rVV10": {"on_each_member's_sign": {"agree": 2, "disagree": 0}, "on_each_pair's_order": {"agree": 1, "disagree": 0}, "mean_difference": -0.08, "mean_absolute_difference_as_percent_of_the_mean_size": 20.0, "mean_absolute_difference_in_changes_between_members_as_percent_of_their_mean_size": 33.3}, "ωB97M-V against r²SCAN+rVV10": {"on_each_member's_sign": {"agree": 2, "disagree": 0}, "on_each_pair's_order": {"agree": 0, "disagree": 0, "too_close_to_tell": 1}, "mean_difference": 0.195, "mean_absolute_difference_as_percent_of_the_mean_size": 48.7, "mean_absolute_difference_in_changes_between_members_as_percent_of_their_mean_size": 50.0}, "CCSD(T) on a cluster against r²SCAN+rVV10": {"on_each_member's_sign": {"agree": 2, "disagree": 0}, "on_each_pair's_order": {"agree": 1, "disagree": 0}, "mean_difference": 0.235, "mean_absolute_difference_as_percent_of_the_mean_size": 58.8, "mean_absolute_difference_in_changes_between_members_as_percent_of_their_mean_size": 16.7}, "RPBE against r²SCAN+rVV10": {"on_each_member's_sign": {"agree": 2, "disagree": 0}, "on_each_pair's_order": {"agree": 0, "disagree": 0, "too_close_to_tell": 1}, "mean_difference": 0.025, "mean_absolute_difference_as_percent_of_the_mean_size": 6.2, "mean_absolute_difference_in_changes_between_members_as_percent_of_their_mean_size": 83.3}}}, {"quantity": "the largest rise on the whole way from the reactants to the products, any desorption included, in eV", "methods_and_checks": ["Plane-wave PAW DFT on slabs in the DFT code, with no zero-point terms. A learned potential proposed the structures, r²SCAN+rVV10 converged them, and any other method is a single point on those. This sort of step missed our check against measurements. Against 4 measured apparent activation energies, of silanes with silica's OH and of water with Al–CH₃, with zero-point terms added, r²SCAN+rVV10 was off by 0.27 eV on average (31% of their mean size), and too low in 2. On the same structures the error was 0.26 eV (30%) in HSE06-D3(BJ), 0.28 eV (33%) in rev-vdW-DF2, 0.48 eV (56%) in RPBE. Of 5 differences over 0.3 eV between those cases, r²SCAN+rVV10 had the right sign in 3, and was off by 0.45 eV (55%) on average. One reference was measured in supercritical CO₂, and one is our slope through two measured rates. No barrier of a metal precursor, or on a nitride, was checked. As a rough test of energies, one molecule's ligand exchanges in r²SCAN+rVV10 released this share of a whole cycle's measured heat, which includes the film's condensation: 72% for Al₂O₃. RPBE has no dispersion term, so can put a state that dispersion binds, as it does a large adsorbed molecule, far too high. The methods' agreement is therefore also counted without it. A value “on a cluster” is a hybrid's on the slab, corrected to the named method on a cluster that is cut from it, and so isn't independent of that hybrid's."], "members": [{"member": "Al (monomer)", "r²SCAN+rVV10": 0.43, "CCSD(T) on a cluster": 0.66, "HSE06-D3(BJ)": 0.51, "rev-vdW-DF2": 0.34, "RPBE": 0.43, "ωB97M-V": 0.61}, {"member": "In", "r²SCAN+rVV10": 0.37, "CCSD(T) on a cluster": 0.61, "HSE06-D3(BJ)": 0.48, "rev-vdW-DF2": 0.3, "RPBE": 0.61, "ωB97M-V": 0.58}], "agreement": {"margin": 0.03, "all methods but CCSD(T) on a cluster and RPBE": {"on_each_member's_sign": {"agree": 2, "disagree": 0}, "on_each_pair's_order": {"agree": 0, "disagree": 0, "too_close_to_tell": 1}}, "all methods": {"on_each_member's_sign": {"agree": 2, "disagree": 0}, "on_each_pair's_order": {"agree": 0, "disagree": 1}}, "HSE06-D3(BJ) against r²SCAN+rVV10": {"on_each_member's_sign": {"agree": 2, "disagree": 0}, "on_each_pair's_order": {"agree": 0, "disagree": 0, "too_close_to_tell": 1}, "mean_difference": 0.095, "mean_absolute_difference_as_percent_of_the_mean_size": 23.8, "mean_absolute_difference_in_changes_between_members_as_percent_of_their_mean_size": 50.0}, "rev-vdW-DF2 against r²SCAN+rVV10": {"on_each_member's_sign": {"agree": 2, "disagree": 0}, "on_each_pair's_order": {"agree": 1, "disagree": 0}, "mean_difference": -0.08, "mean_absolute_difference_as_percent_of_the_mean_size": 20.0, "mean_absolute_difference_in_changes_between_members_as_percent_of_their_mean_size": 33.3}, "ωB97M-V against r²SCAN+rVV10": {"on_each_member's_sign": {"agree": 2, "disagree": 0}, "on_each_pair's_order": {"agree": 0, "disagree": 0, "too_close_to_tell": 1}, "mean_difference": 0.195, "mean_absolute_difference_as_percent_of_the_mean_size": 48.7, "mean_absolute_difference_in_changes_between_members_as_percent_of_their_mean_size": 50.0}, "CCSD(T) on a cluster against r²SCAN+rVV10": {"on_each_member's_sign": {"agree": 2, "disagree": 0}, "on_each_pair's_order": {"agree": 1, "disagree": 0}, "mean_difference": 0.235, "mean_absolute_difference_as_percent_of_the_mean_size": 58.8, "mean_absolute_difference_in_changes_between_members_as_percent_of_their_mean_size": 16.7}, "RPBE against r²SCAN+rVV10": {"on_each_member's_sign": {"agree": 2, "disagree": 0}, "on_each_pair's_order": {"agree": 0, "disagree": 1}, "mean_difference": 0.12, "mean_absolute_difference_as_percent_of_the_mean_size": 30.0, "mean_absolute_difference_in_changes_between_members_as_percent_of_their_mean_size": 400.0}}}, {"quantity": "the saddle's energy from the gas, in eV", "methods_and_checks": ["Plane-wave PAW DFT on slabs in the DFT code, with no zero-point terms. A learned potential proposed the structures, r²SCAN+rVV10 converged them, and any other method is a single point on those. This sort of step missed our check against measurements. Against 4 measured apparent activation energies, of silanes with silica's OH and of water with Al–CH₃, with zero-point terms added, r²SCAN+rVV10 was off by 0.27 eV on average (31% of their mean size), and too low in 2. On the same structures the error was 0.26 eV (30%) in HSE06-D3(BJ), 0.28 eV (33%) in rev-vdW-DF2, 0.48 eV (56%) in RPBE. Of 5 differences over 0.3 eV between those cases, r²SCAN+rVV10 had the right sign in 3, and was off by 0.45 eV (55%) on average. One reference was measured in supercritical CO₂, and one is our slope through two measured rates. No barrier of a metal precursor, or on a nitride, was checked. As a rough test of energies, one molecule's ligand exchanges in r²SCAN+rVV10 released this share of a whole cycle's measured heat, which includes the film's condensation: 72% for Al₂O₃. RPBE has no dispersion term, so can put a state that dispersion binds, as it does a large adsorbed molecule, far too high. The methods' agreement is therefore also counted without it. A value “on a cluster” is a hybrid's on the slab, corrected to the named method on a cluster that is cut from it, and so isn't independent of that hybrid's."], "members": [{"member": "Al (monomer)", "r²SCAN+rVV10": -0.72, "CCSD(T) on a cluster": -0.49, "HSE06-D3(BJ)": -0.63, "rev-vdW-DF2": -0.59, "RPBE": 0.35, "ωB97M-V": -0.51}, {"member": "In", "r²SCAN+rVV10": -0.43, "CCSD(T) on a cluster": -0.18, "HSE06-D3(BJ)": -0.33, "rev-vdW-DF2": -0.3, "RPBE": 0.61, "ωB97M-V": -0.2}], "agreement": {"margin": 0.03, "all methods but CCSD(T) on a cluster and RPBE": {"on_each_member's_sign": {"agree": 2, "disagree": 0}, "on_each_pair's_order": {"agree": 1, "disagree": 0}}, "all methods": {"on_each_member's_sign": {"agree": 0, "disagree": 2}, "on_each_pair's_order": {"agree": 1, "disagree": 0}}, "HSE06-D3(BJ) against r²SCAN+rVV10": {"on_each_member's_sign": {"agree": 2, "disagree": 0}, "on_each_pair's_order": {"agree": 1, "disagree": 0}, "mean_difference": 0.095, "mean_absolute_difference_as_percent_of_the_mean_size": 16.5, "mean_absolute_difference_in_changes_between_members_as_percent_of_their_mean_size": 3.4}, "rev-vdW-DF2 against r²SCAN+rVV10": {"on_each_member's_sign": {"agree": 2, "disagree": 0}, "on_each_pair's_order": {"agree": 1, "disagree": 0}, "mean_difference": 0.13, "mean_absolute_difference_as_percent_of_the_mean_size": 22.6, "mean_absolute_difference_in_changes_between_members_as_percent_of_their_mean_size": 0.0}, "ωB97M-V against r²SCAN+rVV10": {"on_each_member's_sign": {"agree": 2, "disagree": 0}, "on_each_pair's_order": {"agree": 1, "disagree": 0}, "mean_difference": 0.22, "mean_absolute_difference_as_percent_of_the_mean_size": 38.3, "mean_absolute_difference_in_changes_between_members_as_percent_of_their_mean_size": 6.9}, "CCSD(T) on a cluster against r²SCAN+rVV10": {"on_each_member's_sign": {"agree": 2, "disagree": 0}, "on_each_pair's_order": {"agree": 1, "disagree": 0}, "mean_difference": 0.24, "mean_absolute_difference_as_percent_of_the_mean_size": 41.7, "mean_absolute_difference_in_changes_between_members_as_percent_of_their_mean_size": 6.9}, "RPBE against r²SCAN+rVV10": {"on_each_member's_sign": {"agree": 0, "disagree": 2}, "on_each_pair's_order": {"agree": 1, "disagree": 0}, "mean_difference": 1.05, "mean_absolute_difference_as_percent_of_the_mean_size": 183.5, "mean_absolute_difference_in_changes_between_members_as_percent_of_their_mean_size": 10.3}}}, {"quantity": "the adsorption energy, in eV", "methods_and_checks": ["Plane-wave PAW DFT on slabs in the DFT code, with no zero-point terms. A learned potential proposed the structures, r²SCAN+rVV10 converged them, and any other method is a single point on those. This sort of step missed our check against measurements. Against 4 measured apparent activation energies, of silanes with silica's OH and of water with Al–CH₃, with zero-point terms added, r²SCAN+rVV10 was off by 0.27 eV on average (31% of their mean size), and too low in 2. On the same structures the error was 0.26 eV (30%) in HSE06-D3(BJ), 0.28 eV (33%) in rev-vdW-DF2, 0.48 eV (56%) in RPBE. Of 5 differences over 0.3 eV between those cases, r²SCAN+rVV10 had the right sign in 3, and was off by 0.45 eV (55%) on average. One reference was measured in supercritical CO₂, and one is our slope through two measured rates. No barrier of a metal precursor, or on a nitride, was checked. As a rough test of energies, one molecule's ligand exchanges in r²SCAN+rVV10 released this share of a whole cycle's measured heat, which includes the film's condensation: 72% for Al₂O₃. RPBE has no dispersion term, so can put a state that dispersion binds, as it does a large adsorbed molecule, far too high. The methods' agreement is therefore also counted without it. A value “on a cluster” is a hybrid's on the slab, corrected to the named method on a cluster that is cut from it, and so isn't independent of that hybrid's."], "members": [{"member": "Al (monomer)", "r²SCAN+rVV10": -1.15, "CCSD(T) on a cluster": -1.14, "HSE06-D3(BJ)": -1.15, "rev-vdW-DF2": -0.94, "RPBE": -0.08, "ωB97M-V": -1.12}, {"member": "In", "r²SCAN+rVV10": -0.8, "CCSD(T) on a cluster": -0.79, "HSE06-D3(BJ)": -0.81, "rev-vdW-DF2": -0.6, "RPBE": 0.18, "ωB97M-V": -0.78}], "agreement": {"margin": 0.03, "all methods but CCSD(T) on a cluster and RPBE": {"on_each_member's_sign": {"agree": 2, "disagree": 0}, "on_each_pair's_order": {"agree": 1, "disagree": 0}}, "all methods": {"on_each_member's_sign": {"agree": 1, "disagree": 1}, "on_each_pair's_order": {"agree": 1, "disagree": 0}}, "HSE06-D3(BJ) against r²SCAN+rVV10": {"on_each_member's_sign": {"agree": 2, "disagree": 0}, "on_each_pair's_order": {"agree": 1, "disagree": 0}, "mean_difference": -0.005, "mean_absolute_difference_as_percent_of_the_mean_size": 0.5, "mean_absolute_difference_in_changes_between_members_as_percent_of_their_mean_size": 2.9}, "rev-vdW-DF2 against r²SCAN+rVV10": {"on_each_member's_sign": {"agree": 2, "disagree": 0}, "on_each_pair's_order": {"agree": 1, "disagree": 0}, "mean_difference": 0.205, "mean_absolute_difference_as_percent_of_the_mean_size": 21.0, "mean_absolute_difference_in_changes_between_members_as_percent_of_their_mean_size": 2.9}, "ωB97M-V against r²SCAN+rVV10": {"on_each_member's_sign": {"agree": 2, "disagree": 0}, "on_each_pair's_order": {"agree": 1, "disagree": 0}, "mean_difference": 0.025, "mean_absolute_difference_as_percent_of_the_mean_size": 2.6, "mean_absolute_difference_in_changes_between_members_as_percent_of_their_mean_size": 2.9}, "CCSD(T) on a cluster against r²SCAN+rVV10": {"on_each_member's_sign": {"agree": 2, "disagree": 0}, "on_each_pair's_order": {"agree": 1, "disagree": 0}, "mean_difference": 0.01, "mean_absolute_difference_as_percent_of_the_mean_size": 1.0, "mean_absolute_difference_in_changes_between_members_as_percent_of_their_mean_size": 0.0}, "RPBE against r²SCAN+rVV10": {"on_each_member's_sign": {"agree": 1, "disagree": 1}, "on_each_pair's_order": {"agree": 1, "disagree": 0}, "mean_difference": 1.02, "mean_absolute_difference_as_percent_of_the_mean_size": 105.1, "mean_absolute_difference_in_changes_between_members_as_percent_of_their_mean_size": 25.7}}}, {"quantity": "the reaction energy, in eV", "methods_and_checks": ["Plane-wave PAW DFT on slabs in the DFT code, with no zero-point terms. A learned potential proposed the structures, r²SCAN+rVV10 converged them, and any other method is a single point on those. This sort of step missed our check against measurements. Against 4 measured apparent activation energies, of silanes with silica's OH and of water with Al–CH₃, with zero-point terms added, r²SCAN+rVV10 was off by 0.27 eV on average (31% of their mean size), and too low in 2. On the same structures the error was 0.26 eV (30%) in HSE06-D3(BJ), 0.28 eV (33%) in rev-vdW-DF2, 0.48 eV (56%) in RPBE. Of 5 differences over 0.3 eV between those cases, r²SCAN+rVV10 had the right sign in 3, and was off by 0.45 eV (55%) on average. One reference was measured in supercritical CO₂, and one is our slope through two measured rates. No barrier of a metal precursor, or on a nitride, was checked. As a rough test of energies, one molecule's ligand exchanges in r²SCAN+rVV10 released this share of a whole cycle's measured heat, which includes the film's condensation: 72% for Al₂O₃. RPBE has no dispersion term, so can put a state that dispersion binds, as it does a large adsorbed molecule, far too high. The methods' agreement is therefore also counted without it. A value “on a cluster” is a hybrid's on the slab, corrected to the named method on a cluster that is cut from it, and so isn't independent of that hybrid's."], "members": [{"member": "Al (monomer)", "r²SCAN+rVV10": -2.81, "CCSD(T) on a cluster": -2.84, "HSE06-D3(BJ)": -2.73, "rev-vdW-DF2": -2.61, "RPBE": -1.96, "ωB97M-V": -2.77}, {"member": "In", "r²SCAN+rVV10": -2.16, "CCSD(T) on a cluster": -2.1, "HSE06-D3(BJ)": -2.05, "rev-vdW-DF2": -1.97, "RPBE": -1.27, "ωB97M-V": -2.07}], "agreement": {"margin": 0.03, "all methods but CCSD(T) on a cluster and RPBE": {"on_each_member's_sign": {"agree": 2, "disagree": 0}, "on_each_pair's_order": {"agree": 1, "disagree": 0}}, "all methods": {"on_each_member's_sign": {"agree": 2, "disagree": 0}, "on_each_pair's_order": {"agree": 1, "disagree": 0}}, "HSE06-D3(BJ) against r²SCAN+rVV10": {"on_each_member's_sign": {"agree": 2, "disagree": 0}, "on_each_pair's_order": {"agree": 1, "disagree": 0}, "mean_difference": 0.095, "mean_absolute_difference_as_percent_of_the_mean_size": 3.8, "mean_absolute_difference_in_changes_between_members_as_percent_of_their_mean_size": 4.6}, "rev-vdW-DF2 against r²SCAN+rVV10": {"on_each_member's_sign": {"agree": 2, "disagree": 0}, "on_each_pair's_order": {"agree": 1, "disagree": 0}, "mean_difference": 0.195, "mean_absolute_difference_as_percent_of_the_mean_size": 7.8, "mean_absolute_difference_in_changes_between_members_as_percent_of_their_mean_size": 1.5}, "ωB97M-V against r²SCAN+rVV10": {"on_each_member's_sign": {"agree": 2, "disagree": 0}, "on_each_pair's_order": {"agree": 1, "disagree": 0}, "mean_difference": 0.065, "mean_absolute_difference_as_percent_of_the_mean_size": 2.6, "mean_absolute_difference_in_changes_between_members_as_percent_of_their_mean_size": 7.7}, "CCSD(T) on a cluster against r²SCAN+rVV10": {"on_each_member's_sign": {"agree": 2, "disagree": 0}, "on_each_pair's_order": {"agree": 1, "disagree": 0}, "mean_difference": 0.015, "mean_absolute_difference_as_percent_of_the_mean_size": 1.8, "mean_absolute_difference_in_changes_between_members_as_percent_of_their_mean_size": 13.8}, "RPBE against r²SCAN+rVV10": {"on_each_member's_sign": {"agree": 2, "disagree": 0}, "on_each_pair's_order": {"agree": 1, "disagree": 0}, "mean_difference": 0.87, "mean_absolute_difference_as_percent_of_the_mean_size": 35.0, "mean_absolute_difference_in_changes_between_members_as_percent_of_their_mean_size": 6.2}}}]}